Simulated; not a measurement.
{"formula": "CaNi4Zn", "space_group": "P-6m2", "property": "Bader charges", "method": {"name": "r²SCAN, with Bader's analysis of the density", "program": "our DFT code", "known_error": "In our tests on over 100 crystals, our DFT code's and VASP's mean charges of an element differed by 0.01 e in the median, and by about 0.3 e at most, in perchlorates, where our DFT code's match a calculation with all the electrons."}, "notes": ["A Bader charge is not an oxidation state: in a salt it's usually smaller, and in an alloy it also counts how the atoms share the space.", "Our own script averages the atoms' charges, and gives any maximum of the density on a bond between two like atoms of a non-metal or metalloid to those atoms.", "Electrons between the atoms, as in an electride, count as an atom's unless the density has a maximum there."], "caution": "The crystal's structure or ground state is in some doubt; see the notes after the results.", "structure": {"cell": {"a": 4.966, "c": 3.898}, "sites": [["Ca", "1a", 0, 0, 0], ["Ni", "1c", "1/3", "2/3", 0], ["Ni", "3k", 0.498, 0.502, 0.5], ["Zn", "1e", "2/3", "1/3", 0]], "relaxed_in": "r²SCAN", "starting_structure": "a calculated one, made by putting other elements into a structure from the Materials Project or the Crystallography Open Database and relaxing it with the learned potential PET-OMat"}, "values": {"mean_charges_e": {"Ca": 1.37, "Ni": -0.34, "Zn": 0.01}, "mean_basin_volumes_Å3": {"Ca": 12.5, "Ni": 14.4, "Zn": 13.2}}, "ground_state": {"method": "r²SCAN", "program": "our DFT code", "energy_above_hull_meV_per_atom": 0, "magnetic_order": "ferromagnetic"}, "notes_on_the_results": {"notes": ["The remaining notes are on the crystal's structure and ground state.", "DFT often gives a metal weak moments that the real one lacks, so this one's may not be real."]}, "run_times": {"this_property": ["Our DFT code, r²SCAN single point with Bader charges (6 atoms, 1,300 k-points, spin-polarised): 99 s on 4 vCPUs (AMD EPYC)."]}}